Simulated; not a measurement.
{"formula": "Ba2InTeS5", "space_group": "Cmc2_1", "property": "lattice thermal conductivity", "of": {"temperature_K": 300}, "method": {"name": "harmonic phonons by finite displacements in r²SCAN+rVV10", "program": "Our DFT code for the forces and phonopy 4.13 for the interpolation, with our own scripts for the force constants and sums", "known_error": "In our tests of r²SCAN, 11 of 136 crystals with a measured structure had an imaginary mode, and in 7 crystals whose lowest mode was at 20i to 73i cm⁻¹, VASP's lay within 9 cm⁻¹ of it."}, "notes": ["The electrons are smeared by 0.15 eV, which weakens any anomaly that comes from the Fermi surface.", "In a metal an imaginary mode can depend on the functional: in our test on a compound without moments, one of about 70i cm⁻¹ in r²SCAN was a real 75 in PBEsol.", "The k-points can move a metal's low modes far: in our tests a denser mesh raised one by half in one metal, and made a large imaginary one real in another.", "The values leave out spin–orbit coupling."], "caution": "Some of these results are doubtful; see the notes after them.", "values": {"conductivity_W_per_m_K": null}, "structure": {"cell": {"a": 4.367, "b": 17.9, "c": 12.502}, "sites": [["Ba", "4a", 0, 0.106, 0], ["Ba", "4a", 0, 0.1362, 0.3829], ["In", "4a", 0, 0.4364, 0.2496], ["Te", "4a", 0, 0.2218, 0.6574], ["S", "4a", 0, 0.0482, 0.6453], ["S", "4a", 0, 0.2826, 0.0519], ["S", "4a", 0, 0.3149, 0.3454], ["S", "4a", 0, 0.3555, 0.6881], ["S", "4a", 0, 0.4869, 0.9121]], "relaxed_in": "r²SCAN+rVV10", "starting_structure": "a calculated one from the Alexandria database"}, "ground_state": {"method": "r²SCAN+rVV10", "program": "our DFT code", "energy_above_hull_meV_per_atom": 62, "magnetic_order": "none"}, "notes_on_the_results": {"notes": ["No conductivity was calculated, since the Boltzmann equation needs every phonon to be real.", "The imaginary modes weren't calculated again with more k-points, although too few can make one where the bands are steep.", "There are imaginary modes at 6 of the 6 wavevectors that were calculated. The lowest calculated mode is 100i cm⁻¹ at Γ. It has 75% of its kinetic energy on S and 23% on Te, and moves the atoms mostly along a. S moves furthest. So the crystal, as calculated, would distort at 0 K, unless zero-point motion prevents it. Heat can make such a structure stable, which harmonic phonons can't show."]}, "run_times": {"this_property": ["Our DFT code, r²SCAN+rVV10 single point, 145 runs: from 11 s (18 atoms, 96 k-points) to 98 s (36 atoms, 48 k-points) on 16 vCPUs, summing to 79 min.", "phonopy, phonon spectrum and thermal properties from given force constants (18 atoms): 2 s on 4 vCPUs (AMD EPYC).", "phonopy, phonon density of states from given force constants (18 atoms): 2 s on 4 vCPUs (AMD EPYC).", "Together these used 21 vCPU-hours."]}}